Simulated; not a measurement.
{"material": "Au(001) on Nb₂O₅(111) (B-type pentoxide structure)", "family": "metal films on oxides and halides", "design": {"metal": "Au(001)", "substrate": "Nb2O5(111)"}, "interface": "Au(001) on Nb₂O₅(111) (B-type pentoxide structure)", "metal_structure": "fcc", "model": "A clean film on a clean face, at 0 K. It is strained to a common cell with at least six of its atoms to a layer, and never to a smaller one or a multiple of that, even where the two lattices match, so it usually meets the face at many different sites. The work of adhesion is the work to part them, or twice the metal's surface energy if that is less. The contact angle follows from it by the Young–Dupré equation.", "method": "r²SCAN+rVV10 with PAW at 450 eV, in the DFT code. The learned potential PET-MAD searched for the face's reconstruction and the film's placing, and DFT relaxed the lowest that it found, with the ceramic's lower half held and the film's outer layers rigid. There is no dipole correction. Each material's crystal and surface energy, and an insulator's band edges, were calculated once beforehand, and aren't among this design's timed runs.", "check_against_measurements": {"summary": "The work of adhesion was compared with published wetting, mostly read at second hand (Harding 1970, Ogino 1973, Li 1992, Gladkikh 2015, and others). Nearly all is of liquid drops, whose works were divided by 0.78, the median ratio of the liquids' measured tensions to the calculated surface energies. On 46 pairs, changes were 0.73 J/m² off, against 0.84 for predicting none, but changes of substrate alone were no better than predicting none, and Fe, Co and Ni on silica came out about 1 J/m² too low. So the least change is supported only for a change of metal. A single contact angle, fitted to all pairs, does better, at 0.60. Pairs that reacted in the laboratory were left out, though some are allowed here, such as Ti on MgO. The angle was not scored, and the height and the barrier are unchecked. Three pairs that were found later, on Y₂O₃ and BaTiO₃, were missed by 0.4 to 0.6 J/m², and leave those figures nearly as they are. Only 16 of the listed crystals were compared, so the rest are unchecked, as are films of Sb, Bi and compounds.", "properties": {"work of adhesion": {"bar": "missed, with an error in a change of 0.73 J/m² where at most 0.45 was allowed, and 73% of signs right where 80% were needed", "least_change_taken_as_resolved": "0.8 J/m²"}}, "failed": {"a work of adhesion's change between two substrates": "an error in a change of 0.68 J/m², against a bar of 0.45 and 0.60 for predicting no change"}}, "warnings": ["A barrier below about 1 eV may be no barrier at all, since r²SCAN's Fermi level stops near its own conduction edge, which lies up to 0.8 eV below HSE06's.", "There is no Hubbard U, and no spin unless the metal is a magnet, so electrons that pass to the oxide's cations are poorly described."], "work_of_adhesion_J_per_m2": 0.59, "work_to_part_J_per_m2": 0.59, "work_to_part_before_sides_relax_J_per_m2": 0.78, "work_to_part_by_PET_MAD_J_per_m2": 0.21, "given_back_as_sides_relax_J_per_m2": {"film": 0.04, "ceramic": 0.15}, "contact_angle_degrees": 125, "metal_surface_energy_J_per_m2": 1.39, "ceramic_surface_energy_mean_of_both_faces_J_per_m2": 0.99, "first_layer_above_highest_ceramic_atom_angstrom": 2.06, "first_layer_to_nearest_ceramic_atom": {"Au–O": {"least_angstrom": 2.2, "mean_angstrom": 2.88, "film_atoms": 12, "film_atoms_near_the_least": 4, "near_means_within_angstrom": 0.35}, "Au–Nb": {"least_angstrom": 2.84, "mean_angstrom": 3.62, "film_atoms": 12, "film_atoms_near_the_least": 3, "near_means_within_angstrom": 0.35}}, "in_the_top_angstrom_of_a_cell_of_the_bare_face": "5 O and 2 Nb", "area_angstrom2": 100.8, "film_principal_strains": [0.0578, -0.0556], "angle_as_laid_between_film_shortest_in_plane_bond_and_face_shortest_repeat_degrees": 23.8, "k_mesh": [4, 2, 1], "electron_barrier_with_HSE06_edges_eV": 0.81, "ceramic_HSE06_gap_on_its_mesh_eV": 4.18, "barrier_range_over_the_middle_atoms_eV": 0.34, "barrier_definition": "The bulk's HSE06 conduction edge, lined up on the electrostatic potential at the slab's middle atoms, less the slab's r²SCAN+rVV10 Fermi level. The range is the span of those atoms' line-ups. That span is between single sites of a thin, relaxed slab, and isn't the mean's error. In 173 test designs the innermost atoms alone moved the mean by at most about 0.25 eV.", "bulk_HSE06_and_r2SCAN_edges_seconds_on_16_CPUs": 34, "crystals": ["Nb₂O₅ is indexed in C2/c, with a = 12.775 Å, b = 4.868 Å, c = 5.549 Å, β = 105.1°, as DFT relaxed it. It started from the Crystallography Open Database's entry 1528678, which PET-MAD relaxed first."], "structure_relaxed_by_PET_MAD": {"cell_angstrom": [[6.835, 0.0, 0.0], [-0.772, 14.743, 0.0], [0.0, 0.0, 28.982]], "elements": ["O", "O", "O", "O", "O", "O", "O", "O", "Nb", "Nb", "Nb", "Nb", "O", "O", "O", "O", "Nb", "Nb", "Nb", "Nb", "O", "O", "O", "O", "O", "O", "O", "O", "O", "O", "O", "O", "O", "O", "O", "O", "Nb", "Nb", "Nb", "Nb", "O", "O", "O", "O", "Nb", "Nb", "Nb", "Nb", "O", "O", "O", "O", "O", "O", "O", "O", "O", "O", "O", "O", "O", "O", "O", "O", "Nb", "Nb", "Nb", "Nb", "O", "O", "O", "O", "Nb", "Nb", "Nb", "Nb", "O", "O", "O", "O", "O", "O", "O", "O", "Au", "Au", "Au", "Au", "Au", "Au", "Au", "Au", "Au", "Au", "Au", "Au", "Au", "Au", "Au", "Au", "Au", "Au", "Au", "Au", "Au", "Au", "Au", "Au", "Au", "Au", "Au", "Au", "Au", "Au", "Au", "Au", "Au", "Au", "Au", "Au", "Au", "Au", "Au", "Au", "Au", "Au", "Au", "Au", "Au", "Au", "Au", "Au"], "positions_angstrom": [[2.577, 1.034, 5.5], [2.191, 8.405, 5.5], [-0.389, 14.46, 5.932], [-0.003, 7.089, 5.932], [0.567, 2.934, 6.226], [0.181, 10.305, 6.226], [4.447, 2.813, 6.386], [4.061, 10.184, 6.386], [2.459, 2.632, 6.434], [2.073, 10.003, 6.434], [2.106, 6.618, 6.453], [1.72, 13.99, 6.453], [2.406, 4.895, 5.97], [2.02, 12.266, 5.97], [5.759, 5.018, 7.196], [5.373, 12.39, 7.196], [5.933, 3.211, 7.415], [5.547, 10.582, 7.415], [5.808, 6.946, 7.417], [5.422, 14.318, 7.417], [3.912, 7.046, 7.075], [3.526, 14.417, 7.075], [1.11, 6.429, 7.998], [0.724, 13.801, 7.998], [2.33, 2.026, 8.12], [1.944, 9.398, 8.12], [6.578, 1.318, 8.31], [6.192, 8.69, 8.31], [0.539, 3.811, 9.027], [0.153, 11.182, 9.027], [4.784, 3.158, 9.089], [4.398, 10.53, 9.089], [5.743, 6.174, 9.51], [5.357, 13.545, 9.51], [2.858, 5.498, 9.834], [2.472, 12.87, 9.834], [0.945, 5.501, 9.843], [0.559, 12.872, 9.843], [1.108, 1.869, 9.9], [0.722, 9.241, 9.9], [1.449, 0.139, 10.266], [1.063, 7.511, 10.266], [4.326, 0.739, 10.394], [3.94, 8.11, 10.394], [4.3, 6.388, 10.76], [3.917, 13.741, 10.749], [4.466, 2.752, 10.79], [4.049, 10.153, 10.794], [2.542, 2.718, 10.832], [2.125, 10.125, 10.818], [6.456, 2.116, 11.128], [6.078, 9.459, 11.175], [0.554, 5.077, 11.584], [0.222, 12.475, 11.589], [4.824, 4.426, 11.683], [4.484, 11.808, 11.642], [5.619, 6.972, 12.378], [5.232, 14.294, 12.344], [3.007, 6.259, 12.512], [2.66, 13.482, 12.494], [4.362, 1.788, 12.938], [3.898, 9.192, 12.683], [1.506, 1.24, 13.214], [1.072, 8.646, 13.527], [6.358, 1.274, 13.25], [6.008, 8.71, 13.217], [6.253, 5.015, 13.252], [5.944, 12.442, 13.248], [6.465, 3.224, 13.64], [6.122, 10.647, 13.497], [2.697, 3.639, 14.293], [2.523, 10.862, 14.576], [2.95, 1.79, 14.157], [2.828, 9.089, 14.17], [2.849, 5.658, 14.178], [2.568, 12.999, 14.195], [0.835, 5.655, 14.276], [0.571, 12.926, 14.316], [4.751, 5.39, 14.418], [4.45, 12.697, 14.445], [6.188, 0.735, 14.924], [5.026, 8.631, 14.796], [2.583, 14.755, 14.977], [2.768, 7.368, 15.143], [5.319, 9.088, 17.084], [1.944, 7.583, 17.301], [6.096, 6.374, 17.274], [3.72, 11.421, 17.28], [7.907, 10.246, 17.27], [5.884, 15.341, 17.049], [2.21, 13.794, 17.333], [6.396, 12.576, 17.259], [4.162, 17.598, 17.196], [1.591, 16.57, 17.007], [2.616, 19.879, 17.338], [6.773, 18.763, 17.236], [6.969, 8.317, 19.311], [4.195, 7.139, 19.238], [1.393, 5.839, 19.383], [5.679, 10.763, 19.329], [2.952, 9.53, 19.282], [7.212, 14.502, 19.34], [4.482, 13.314, 19.242], [1.672, 12.021, 19.391], [5.985, 16.937, 19.341], [3.246, 15.713, 19.248], [4.676, 19.383, 19.382], [1.902, 18.108, 19.404], [4.939, 8.948, 21.432], [2.155, 7.72, 21.432], [6.207, 6.491, 21.432], [3.671, 11.405, 21.432], [7.723, 10.177, 21.432], [5.187, 15.091, 21.432], [2.403, 13.862, 21.432], [6.455, 12.634, 21.432], [3.919, 17.548, 21.432], [1.136, 16.32, 21.432], [2.651, 20.005, 21.432], [6.703, 18.777, 21.432], [6.965, 8.334, 23.482], [4.181, 7.105, 23.482], [1.398, 5.877, 23.482], [5.697, 10.791, 23.482], [2.913, 9.562, 23.482], [7.213, 14.477, 23.482], [4.429, 13.248, 23.482], [1.646, 12.02, 23.482], [5.945, 16.934, 23.482], [3.161, 15.705, 23.482], [4.677, 19.391, 23.482], [1.894, 18.162, 23.482]]}, "structure_relaxed_by_DFT": {"cell_angstrom": [[6.835, 0.0, 0.0], [-0.772, 14.743, 0.0], [0.0, 0.0, 28.982]], "elements": ["O", "O", "O", "O", "O", "O", "O", "O", "Nb", "Nb", "Nb", "Nb", "O", "O", "O", "O", "Nb", "Nb", "Nb", "Nb", "O", "O", "O", "O", "O", "O", "O", "O", "O", "O", "O", "O", "O", "O", "O", "O", "Nb", "Nb", "Nb", "Nb", "O", "O", "O", "O", "Nb", "Nb", "Nb", "Nb", "O", "O", "O", "O", "O", "O", "O", "O", "O", "O", "O", "O", "O", "O", "O", "O", "Nb", "Nb", "Nb", "Nb", "O", "O", "O", "O", "Nb", "Nb", "Nb", "Nb", "O", "O", "O", "O", "O", "O", "O", "O", "Au", "Au", "Au", "Au", "Au", "Au", "Au", "Au", "Au", "Au", "Au", "Au", "Au", "Au", "Au", "Au", "Au", "Au", "Au", "Au", "Au", "Au", "Au", "Au", "Au", "Au", "Au", "Au", "Au", "Au", "Au", "Au", "Au", "Au", "Au", "Au", "Au", "Au", "Au", "Au", "Au", "Au", "Au", "Au", "Au", "Au", "Au", "Au"], "positions_angstrom": [[2.577, 1.034, 5.5], [2.191, 8.405, 5.5], [-0.389, 14.46, 5.932], [-0.003, 7.089, 5.932], [0.567, 2.934, 6.226], [0.181, 10.305, 6.226], [4.447, 2.813, 6.386], [4.061, 10.184, 6.386], [2.459, 2.632, 6.434], [2.073, 10.003, 6.434], [2.106, 6.618, 6.453], [1.72, 13.99, 6.453], [2.406, 4.895, 5.97], [2.02, 12.266, 5.97], [5.759, 5.018, 7.196], [5.373, 12.39, 7.196], [5.933, 3.211, 7.415], [5.547, 10.582, 7.415], [5.808, 6.946, 7.417], [5.422, 14.318, 7.417], [3.912, 7.046, 7.075], [3.526, 14.417, 7.075], [1.11, 6.429, 7.998], [0.724, 13.801, 7.998], [2.33, 2.026, 8.12], [1.944, 9.398, 8.12], [6.578, 1.318, 8.31], [6.192, 8.69, 8.31], [0.539, 3.811, 9.027], [0.153, 11.182, 9.027], [4.784, 3.158, 9.089], [4.398, 10.53, 9.089], [5.743, 6.174, 9.51], [5.357, 13.545, 9.51], [2.858, 5.498, 9.834], [2.472, 12.87, 9.834], [0.945, 5.501, 9.843], [0.559, 12.872, 9.843], [1.108, 1.869, 9.9], [0.722, 9.241, 9.9], [1.449, 0.139, 10.266], [1.063, 7.511, 10.266], [4.326, 0.739, 10.394], [3.94, 8.11, 10.394], [4.298, 6.391, 10.77], [3.913, 13.745, 10.762], [4.463, 2.751, 10.803], [4.046, 10.154, 10.799], [2.538, 2.722, 10.827], [2.123, 10.131, 10.817], [6.458, 2.125, 11.105], [6.081, 9.47, 11.14], [0.558, 5.07, 11.575], [0.217, 12.47, 11.58], [4.83, 4.426, 11.663], [4.492, 11.804, 11.626], [5.621, 6.956, 12.334], [5.229, 14.285, 12.316], [3.011, 6.285, 12.468], [2.652, 13.483, 12.444], [4.377, 1.821, 12.897], [3.934, 9.224, 12.677], [1.486, 1.24, 13.195], [1.105, 8.654, 13.45], [6.346, 1.267, 13.239], [6.018, 8.689, 13.198], [6.246, 5.009, 13.256], [5.928, 12.43, 13.251], [6.478, 3.226, 13.642], [6.124, 10.636, 13.498], [2.65, 3.672, 14.177], [2.492, 10.884, 14.512], [2.929, 1.83, 14.134], [2.811, 9.106, 14.142], [2.83, 5.667, 14.14], [2.544, 13.009, 14.162], [0.812, 5.711, 14.25], [0.543, 12.965, 14.292], [4.739, 5.38, 14.38], [4.43, 12.689, 14.411], [6.12, 0.701, 14.878], [5.094, 8.551, 14.747], [2.597, 14.76, 14.888], [2.79, 7.382, 15.068], [5.126, 9.048, 17.145], [2.017, 7.646, 17.229], [6.157, 6.449, 17.174], [3.743, 11.455, 17.17], [7.819, 10.204, 17.161], [5.748, 15.301, 17.038], [2.329, 13.832, 17.219], [6.517, 12.611, 17.147], [4.099, 17.607, 17.065], [1.51, 16.573, 16.896], [2.592, 19.914, 17.192], [6.731, 18.788, 17.108], [6.998, 8.359, 19.206], [4.212, 7.135, 19.134], [1.405, 5.857, 19.231], [5.718, 10.843, 19.212], [2.986, 9.566, 19.14], [7.297, 14.55, 19.194], [4.551, 13.375, 19.078], [1.706, 12.037, 19.23], [6.002, 16.979, 19.198], [3.253, 15.745, 19.13], [4.684, 19.402, 19.202], [1.922, 18.141, 19.252], [4.975, 8.977, 21.239], [2.191, 7.749, 21.239], [6.243, 6.52, 21.239], [3.707, 11.434, 21.239], [7.759, 10.206, 21.239], [5.223, 15.12, 21.239], [2.439, 13.892, 21.239], [6.491, 12.663, 21.239], [3.955, 17.577, 21.239], [1.171, 16.349, 21.239], [2.687, 20.034, 21.239], [6.739, 18.806, 21.239], [7.001, 8.363, 23.289], [4.217, 7.134, 23.289], [1.434, 5.906, 23.289], [5.733, 10.82, 23.289], [2.949, 9.592, 23.289], [7.249, 14.506, 23.289], [4.465, 13.277, 23.289], [1.681, 12.049, 23.289], [5.981, 16.963, 23.289], [3.197, 15.734, 23.289], [4.713, 19.42, 23.289], [1.929, 18.191, 23.289]]}, "run_times": ["search of a film's placings with PET-MAD (132 atoms): 99 s on 16 vCPUs (AMD EPYC).", "r²SCAN+rVV10 relaxation of a slab, 5 runs (48 to 132 atoms): 62 to 711 s each on 16 vCPUs (AMD EPYC, Intel Xeon).", "r²SCAN+rVV10 levels of a slab (132 atoms): 104 s on 16 vCPUs (AMD EPYC)."]}